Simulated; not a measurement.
{"formula": "K2Ga2As2O7", "space_group": "Imm2", "property": "band gap", "method": {"name": "HSE06, without phonons or spin–orbit coupling, but for the values that name the coupling", "program": "dft", "known_error": "In our tests on crystals other than halides to which it gave 4 to 6 eV, HSE06 missed 14 measured band gaps by 0.4 eV on average, nearly always too narrow, and 28 edges of absorption by as much, either way."}, "notes": ["Coordinates of k are in the reciprocal axes of the conventional cell."], "structure": {"cell": {"a": 5.494, "b": 9.466, "c": 8.992}, "sites": [["K", "2a", 0, 0, 0], ["K", "2b", 0, 0.5, 0.1818], ["Ga", "4d", 0, 0.1698, 0.3979], ["As", "4d", 0, 0.2842, 0.7324], ["O", "2a", 0, 0, 0.3046], ["O", "4d", 0, 0.1474, 0.6004], ["O", "8e", 0.2406, 0.2156, 0.8436]], "relaxed_in": "r²SCAN", "starting_structure": "a calculated one, made by putting other elements into a structure from the Materials Project or the Crystallography Open Database and relaxing it with the learned potential PET-OMat"}, "values": {"band_gap_eV": 4.76, "gap_type": "indirect", "valence_top_at": "zone-boundary point k = (0.5, 0, 0.5)", "conduction_bottom_at": "zone-boundary point k = (0, 1, 0)", "least_direct_gap_eV": 4.91, "least_direct_gap_at": "zone-boundary point k = (0, 1, 0)", "band_gap_with_spin_orbit_eV": 4.76}, "ground_state": {"method": "r²SCAN", "program": "dft", "energy_above_hull_meV_per_atom": 23, "band_gap_eV": 3.91, "magnetic_order": "none"}, "notes_on_the_results": {"notes": ["Spin–orbit coupling doesn't change the gap in r²SCAN on this structure, and so is taken not to change HSE06's.", "The remaining notes are on the crystal's structure and ground state.", "The crystal lies 23 meV per atom above another structure of this formula, one built by analogy with a form of K₂Ga₂Sb₂O₇, in space group P-3m1."]}, "run_times": {"this_property": ["HSE06 single point with band energies (13 atoms, 32 k-points, bands at 2 k-points): 37 s on 16 vCPUs (Intel Xeon).", "r²SCAN+SOC single point with band energies (13 atoms, 45 k-points, with a search for the band edges over many further k-points): 41 s on 16 vCPUs (Intel Xeon).", "Together these used 21 vCPU-minutes.", "Of these, the runs added for a study of the band edges with spin–orbit coupling (methods run: r²SCAN+SOC) used 11 vCPU-minutes.", "A calculation may also rest on runs that weren't added for it."]}}